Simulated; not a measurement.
{"material": "amorphous SiO₂/largely crystalline HfO₂ with an oxide layer of 50% La and 50% Zr, at 3.6×10¹⁴ cations/cm²", "family": "thinner and thicker dipole layers between amorphous silica and largely crystalline hafnia", "design": {"dopant": "La", "codopant": "Zr", "share": 50, "cations": 4}, "added_cations_1e14_per_cm2": {"La": 1.81, "Zr": 1.81}, "method": "Learned potentials made this structure. NEP89 quenched the two films, and PET-MAD relaxed them, and then, with every mass set to 25 u, melted the middle of the stack at 5000 K, held it at 3200 K for 4.5 ps, cooled it to 1400 K in 9 ps and then to 100 K, and relaxed it. r²SCAN at 500 eV (PAW, Γ point, dipole correction) then relaxed it for up to 12 steps, towards 0.12 eV/Å. Atoms tagged 0 stayed where the potentials put them, and those tagged 2 moved as one body. The undoped stacks' and crystalline oxides' values were calculated beforehand in the DFT code, with the same PAW files. A threshold shift is the vacuum step of a blank, which is the same stack with a layer of HfO₂, less this stack's. The blank's layer has as many cations as this one. What HSE06 adds to the blank is taken from a blank with eight. No cell was tested for whether bonds still join the silica to the hafnia.", "check_against_measurements": "At this dose the method failed its check. With La, Al and Y, mean shifts from the blank were 0.165 V off, where predicting no shift gives 0.166, though the three came out in the measured order. From the stack with no layer, which wasn't the check's zero, they were 0.05 V off. The measured values were interpolated or scaled from other doses, and the other elements and quantities are unchecked at this one. Measured with La alone, in other stacks: −55 mV for each 10¹⁴/cm² (Suarez-Segovia et al., IEEE Electron Device Letters), and −0.35 V from a cap of unknown dose (Sato et al., VLSI Symposium 2008). No measured shift was compared for Zr.", "limits": "There is no silicon channel, gate metal or fixed charge, and the layer was put at the interface by hand. The potentials have no explicit long-range electrostatics. PET-MAD's energies favour large dipoles more than r²SCAN's do, so it probably exaggerates differences between layers. The slab's free faces can set its gap. The melt's height is fixed by an assumed volume for each oxide, which the added thickness mostly repeats.", "note": "This is one small glass. Its step scatters from glass to glass by 0.6 to 1.2 V, depending on the layer, so only the mean of many is a prediction. A state's shares are as the DFT code divides it among the atoms, and another division would give other shares.", "zero_of_the_shifts": "The blank only adds HfO₂ to HfO₂, which should shift nothing, yet its vacuum step lies 0.21 ± 0.05 V from that of the stack with no layer, for an unknown cause. So the zero of these shifts is unsure by about that much, and those from the blank were mostly more negative than the measured ones.", "threshold_shift_of_all_cells_V": {"mean": -0.257, "standard_error": 0.071, "cells": 127, "mean_from_the_stack_with_no_layer": -0.046}, "r2SCAN": {"vacuum_step_hafnia_less_silica_eV": -1.136, "slab_gap_eV": 4.048, "highest_filled_state_shares": {"O": 0.95, "Si": 0.0, "Hf": 0.05, "La": 0.0, "Zr": 0.0}, "lowest_empty_state_shares": {"O": 0.41, "Si": 0.0, "Hf": 0.46, "La": 0.0, "Zr": 0.13}, "threshold_shift_V": -0.255, "largest_force_left_eV_per_angstrom": 0.513, "dopants": {"La": {"effective_coordination_number": 5.07, "oxygen_bond_angstrom": 2.467, "share_of_its_oxygens_on_Si": 0.9, "share_of_its_oxygens_on_Hf": 0.3}, "Zr": {"effective_coordination_number": 5.05, "oxygen_bond_angstrom": 2.059, "share_of_its_oxygens_on_Si": 0.3, "share_of_its_oxygens_on_Hf": 0.7}}, "Si_O_Si_bridges": 40, "oxygens_on_one_Si": 16, "O_O_bonds": 0}, "structure_from_the_learned_potentials": {"cell_angstrom": [10.5, 10.5, 29.0], "elements": "O O O O O O O O O O Si O O Si O Si O Si Si Si O O Si O Si Si O O O O O O O O O Si Si Si Si O O O O Si Si Si Si O O O O O O Si O Si Si Si O Si Si O O O Si O O O O O O O O O Hf O O Hf O O O O Hf Hf O Hf Hf O O O O O O O Hf Hf Hf O O O Hf O O O O Hf O O O O O Hf Hf O O O O Hf O O O Hf Hf O O Hf Hf O O O Hf O Hf O O Hf Hf O Hf O Hf O O O O O La O Zr O O O La O Zr", "tags": "11111101011001100110110011000111111010000000110010101101010001010100000021221212222211112112111112211221111222121222221121212211222221111121221111111111111", "positions_angstrom": [[2.077, 1.211, 16.597], [3.075, 5.426, 12.872], [8.791, 9.919, 11.0], [0.88, 10.186, 11.158], [8.234, 7.448, 10.654], [9.314, 5.479, 11.705], [4.453, 9.65, 7.249], [5.202, 0.299, 17.443], [8.537, 1.467, 6.801], [2.041, 7.649, 11.733], [2.459, 6.094, 11.497], [7.376, 3.233, 5.488], [0.946, 4.693, 7.49], [3.36, 3.791, 13.031], [5.451, 7.206, 11.422], [6.876, 3.673, 9.411], [5.668, 2.308, 7.013], [5.288, 10.11, 15.908], [1.305, 3.511, 10.926], [7.638, 4.477, 6.529], [7.325, 4.91, 10.356], [7.018, 2.155, 9.926], [7.037, 1.801, 6.273], [3.736, 7.984, 9.308], [9.348, 4.064, 12.506], [10.126, 10.18, 10.075], [4.227, 7.091, 6.902], [0.634, 2.072, 7.081], [2.06, 8.692, 7.383], [1.782, 9.604, 13.572], [5.843, 0.32, 11.167], [1.268, 5.145, 10.951], [6.386, 9.015, 15.388], [10.414, 3.092, 11.695], [10.072, 5.809, 16.958], [10.15, 5.696, 7.513], [7.841, 8.972, 14.616], [1.544, 3.213, 7.819], [5.978, 0.838, 9.66], [6.539, 0.26, 5.896], [0.088, 8.867, 9.215], [5.784, 6.479, 8.878], [7.687, 3.846, 8.027], [4.573, 2.698, 8.139], [5.595, 5.233, 16.06], [4.723, 6.915, 10.031], [0.469, 8.68, 7.633], [9.09, 5.178, 6.388], [3.613, 5.783, 10.399], [5.279, 3.87, 9.053], [3.896, 9.228, 15.853], [10.352, 9.984, 6.857], [4.966, 3.592, 12.919], [1.14, 8.944, 12.235], [9.738, 0.863, 8.988], [8.678, 8.5, 11.821], [5.798, 6.813, 7.271], [8.636, 5.921, 10.334], [4.536, 1.378, 9.095], [9.944, 0.983, 7.387], [3.575, 8.362, 7.719], [8.796, 7.964, 15.442], [6.461, 5.6, 6.442], [7.87, 3.428, 12.584], [6.073, 9.755, 7.112], [2.578, 3.031, 11.814], [9.519, 5.755, 9.006], [6.605, 8.215, 6.96], [3.15, 3.108, 7.478], [6.627, 10.364, 8.528], [1.504, 2.949, 9.407], [10.481, 7.232, 7.116], [4.708, 1.265, 21.695], [4.595, 6.19, 15.168], [1.206, 7.986, 23.085], [1.203, 9.24, 21.501], [7.302, 2.136, 18.894], [6.455, 5.402, 21.984], [10.468, 2.957, 15.801], [1.208, 6.514, 21.697], [6.454, 4.027, 23.454], [8.202, 9.242, 21.502], [9.956, 5.403, 21.984], [4.708, 2.734, 23.086], [7.684, 4.116, 17.416], [1.04, 1.14, 18.637], [8.34, 0.132, 18.867], [2.838, 5.337, 19.78], [8.205, 6.517, 21.694], [9.824, 4.85, 19.689], [9.8, 1.357, 17.758], [1.209, 3.989, 21.505], [6.474, 10.463, 19.87], [1.4, 3.141, 18.346], [3.368, 7.014, 16.618], [2.002, 8.606, 19.433], [9.284, 1.128, 15.788], [2.958, 1.587, 23.512], [2.955, 4.028, 23.463], [5.099, 5.783, 17.561], [8.043, 3.942, 19.367], [9.951, 1.588, 23.512], [2.958, 6.838, 23.512], [6.473, 5.081, 19.852], [7.896, 2.636, 15.353], [10.135, 8.021, 16.949], [9.732, 4.621, 13.968], [6.455, 9.278, 23.46], [8.206, 1.27, 21.686], [4.706, 6.517, 21.693], [2.908, 0.213, 19.747], [9.953, 0.152, 21.985], [4.614, 4.651, 19.219], [6.454, 6.836, 23.511], [9.956, 6.838, 23.51], [4.712, 9.241, 21.499], [4.703, 3.99, 21.503], [2.955, 0.152, 21.984], [1.241, 9.662, 17.993], [2.346, 5.227, 16.976], [1.205, 1.265, 21.701], [1.915, 9.842, 15.538], [4.707, 7.986, 23.084], [10.102, 0.371, 19.916], [2.956, 9.279, 23.453], [8.206, 2.736, 23.081], [6.548, 2.28, 16.813], [5.242, 3.658, 16.116], [8.206, 3.994, 21.499], [6.46, 1.585, 23.509], [8.205, 7.987, 23.086], [9.954, 4.03, 23.456], [6.458, 0.15, 21.984], [3.483, 7.882, 18.416], [10.45, 9.949, 15.804], [1.021, 5.199, 18.676], [4.807, 0.833, 19.29], [10.157, 8.284, 12.466], [1.206, 2.738, 23.089], [5.512, 1.008, 15.113], [2.957, 5.4, 21.989], [9.951, 9.279, 23.457], [7.705, 0.518, 16.887], [7.027, 5.48, 15.279], [7.625, 8.342, 13.073], [8.897, 8.874, 18.2], [6.552, 1.568, 12.941], [4.614, 2.746, 18.761], [1.883, 3.208, 16.201], [0.76, 7.219, 18.798], [8.292, 0.019, 14.276], [1.634, 7.871, 16.028], [6.106, 5.689, 12.893], [2.724, 3.312, 14.434], [8.916, 4.615, 15.765]]}, "structure_after_r2SCAN": {"cell_angstrom": [10.5, 10.5, 29.0], "elements": "O O O O O O O O O O Si O O Si O Si O Si Si Si O O Si O Si Si O O O O O O O O O Si Si Si Si O O O O Si Si Si Si O O O O O O Si O Si Si Si O Si Si O O O Si O O O O O O O O O Hf O O Hf O O O O Hf Hf O Hf Hf O O O O O O O Hf Hf Hf O O O Hf O O O O Hf O O O O O Hf Hf O O O O Hf O O O Hf Hf O O Hf Hf O O O Hf O Hf O O Hf Hf O Hf O Hf O O O O O La O Zr O O O La O Zr", "tags": "11111101011001100110110011000111111010000000110010101101010001010100000021221212222211112112111112211221111222121222221121212211222221111121221111111111111", "positions_angstrom": [[2.3, 0.768, 16.371], [3.065, 5.348, 12.83], [8.799, 9.903, 10.995], [0.902, 10.177, 11.139], [8.254, 7.439, 10.521], [9.25, 5.473, 11.758], [4.453, 9.65, 7.249], [5.547, -0.388, 17.339], [8.537, 1.467, 6.801], [2.083, 7.598, 11.639], [2.457, 6.034, 11.46], [7.376, 3.233, 5.488], [0.946, 4.693, 7.49], [3.41, 3.723, 12.936], [5.426, 7.109, 11.419], [6.876, 3.673, 9.411], [5.668, 2.308, 7.013], [5.493, 9.484, 15.808], [1.277, 3.485, 10.9], [7.638, 4.477, 6.529], [7.334, 4.894, 10.356], [7.017, 2.151, 9.915], [7.037, 1.801, 6.273], [3.736, 7.984, 9.308], [9.385, 3.985, 12.444], [10.136, 10.182, 10.072], [4.227, 7.091, 6.902], [0.634, 2.072, 7.081], [2.06, 8.692, 7.383], [1.834, 9.424, 13.514], [5.868, 0.296, 11.16], [1.224, 5.113, 10.963], [6.657, 8.453, 15.349], [10.326, 3.03, 11.496], [10.022, 5.259, 16.719], [10.15, 5.696, 7.513], [8.069, 8.541, 14.507], [1.544, 3.213, 7.819], [5.978, 0.838, 9.66], [6.539, 0.26, 5.896], [0.088, 8.867, 9.215], [5.784, 6.479, 8.878], [7.687, 3.846, 8.027], [4.573, 2.698, 8.139], [5.8, 4.619, 15.856], [4.696, 6.877, 10.02], [0.469, 8.68, 7.633], [9.09, 5.178, 6.388], [3.576, 5.733, 10.324], [5.279, 3.87, 9.053], [4.098, 8.643, 15.675], [10.352, 9.984, 6.857], [5.007, 3.524, 12.726], [1.178, 8.877, 12.147], [9.738, 0.863, 8.988], [8.713, 8.432, 11.719], [5.798, 6.813, 7.271], [8.647, 5.899, 10.33], [4.536, 1.378, 9.095], [9.944, 0.983, 7.387], [3.575, 8.362, 7.719], [9.061, 7.46, 15.155], [6.461, 5.6, 6.442], [7.887, 3.421, 12.614], [6.073, 9.755, 7.112], [2.525, 2.974, 11.787], [9.519, 5.755, 9.006], [6.605, 8.215, 6.96], [3.15, 3.108, 7.478], [6.627, 10.364, 8.528], [1.504, 2.949, 9.407], [10.481, 7.232, 7.116], [5.366, 0.278, 21.502], [4.79, 5.624, 15.038], [1.864, 6.999, 22.891], [1.861, 8.253, 21.308], [7.495, 1.368, 19.116], [7.112, 4.414, 21.791], [10.626, 2.445, 15.736], [1.866, 5.527, 21.503], [7.112, 3.039, 23.261], [8.86, 8.255, 21.308], [10.613, 4.416, 21.791], [5.365, 1.747, 22.893], [7.962, 3.214, 17.312], [1.496, 0.561, 18.462], [8.854, -0.625, 18.807], [3.558, 4.498, 19.664], [8.863, 5.53, 21.501], [10.444, 4.038, 19.577], [10.098, 1.032, 17.984], [1.866, 3.001, 21.311], [7.008, 9.515, 19.666], [1.941, 2.55, 18.221], [3.521, 6.459, 16.429], [2.352, 8.044, 19.179], [9.516, 0.637, 15.764], [3.615, 0.6, 23.319], [3.613, 3.04, 23.269], [5.431, 5.046, 17.399], [8.7, 2.952, 19.146], [10.608, 0.601, 23.318], [3.615, 5.851, 23.319], [7.202, 4.22, 19.682], [8.049, 2.003, 15.126], [10.339, 7.244, 16.683], [10.038, 4.289, 13.87], [7.113, 8.291, 23.266], [8.864, 0.282, 21.492], [5.363, 5.529, 21.5], [3.537, -0.553, 19.626], [10.611, -0.835, 21.792], [5.353, 3.899, 19.034], [7.112, 5.848, 23.318], [10.613, 5.85, 23.317], [5.369, 8.254, 21.306], [5.36, 3.002, 21.31], [3.613, -0.835, 21.791], [1.884, 9.201, 17.692], [2.499, 4.717, 16.888], [1.862, 0.277, 21.508], [2.093, 9.374, 15.488], [5.365, 6.999, 22.891], [10.799, -0.664, 19.685], [3.614, 8.292, 23.26], [8.863, 1.749, 22.887], [6.666, 1.609, 16.653], [5.528, 3.039, 15.746], [8.863, 3.007, 21.305], [7.118, 0.598, 23.316], [8.862, 6.999, 22.892], [10.612, 3.042, 23.262], [7.116, -0.838, 21.79], [3.807, 7.181, 18.222], [10.66, 9.499, 15.866], [1.714, 4.548, 18.817], [5.482, 0.186, 19.23], [10.198, 8.197, 12.323], [1.863, 1.75, 22.895], [5.71, 0.4, 15.033], [3.614, 4.412, 21.796], [10.608, 8.292, 23.263], [8.066, 0.031, 16.958], [7.242, 4.98, 15.183], [7.687, 8.068, 12.956], [9.238, 8.18, 17.999], [6.57, 1.506, 12.953], [5.175, 2.077, 18.349], [2.049, 2.77, 16.065], [1.182, 6.539, 18.609], [8.57, -0.438, 14.266], [1.798, 7.319, 15.82], [6.251, 5.592, 12.815], [2.902, 3.143, 14.353], [9.038, 3.993, 15.575]]}, "run_times": ["melt and quench of 2 cells with the learned potential PET-MAD, 64 runs (155 atoms): 3,767 to 5,596 s each on 4 vCPUs (AMD EPYC, Intel Xeon).", "r²SCAN relaxation, 128 runs (155 atoms): 109 to 782 s each on 16 vCPUs (AMD EPYC, Intel Xeon).", "HSE06 single point, 3 runs (155 atoms): 532 to 714 s each on 16 vCPUs (AMD EPYC, Intel Xeon)."]}